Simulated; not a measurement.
{"formula": "PtCOCl2", "space_group": "P4_2/m", "property": "band gap under pressure", "method": {"name": "r²SCAN+rVV10, from cells of slightly less and more volume with the shape and atoms relaxed, at 0 K", "program": "dft", "known_error": "In our tests of r²SCAN on nine mostly stiff crystals without moments, the gap's dE/d ln V was on average 1.0 eV from the measured one and its dE/dP 7 meV per GPa, though a soft crystal's error per GPa can be many times that."}, "notes": ["Its molecules, chains or layers are only weakly bound to one another, so the modulus, and any slope per GPa, is rough.", "The slopes leave out spin–orbit coupling, which can change them."], "caution": "Some of these results are doubtful; see the notes after them.", "values": {"gap_slope_with_pressure_meV_per_GPa": -174, "gap_slope_with_log_volume_eV": 1.97, "least_direct_gap_slope_with_log_volume_eV": 2.0, "hydrostatic_bulk_modulus_GPa": 11.3}, "structure": {"cell": {"a": 10.65, "c": 3.667}, "sites": [["Pt", "4j", 0.1151, 0.3815, 0], ["C", "4j", 0.1233, 0.2112, 0], ["O", "4j", 0.1303, 0.1044, 0], ["Cl", "4j", 0.1064, 0.6037, 0], ["Cl", "4j", 0.3278, 0.3893, 0]], "relaxed_in": "r²SCAN+rVV10", "starting_structure": "a calculated one from the Materials Cloud three-dimensional crystals database, as copied in the data set Massive Atomic Diversity"}, "ground_state": {"method": "r²SCAN+rVV10", "program": "dft", "energy_above_hull_meV_per_atom": 104, "band_gap_eV": 1.78, "band_gap_with_spin_orbit_eV": 1.77, "magnetic_order": "none"}, "notes_on_the_results": {"notes": ["With 2% less and more volume (steps of 0.02 in ln V), and the shape and atoms relaxed, the pressure changes by +0.24 and −0.21 GPa, which is a bulk modulus of 11.3 GPa. Each 1% of volume changes a by 0.27% and c by 0.47%.", "The r²SCAN+rVV10 gap changes by −41 meV when squeezed and by +38 meV when stretched, so dE/d ln V is 1.97 eV and dE/dP is −174.1 meV per GPa.", "The least direct gap changes by −41 meV when squeezed and by +39 meV when stretched, so its dE/d ln V is 2.00 eV and its dE/dP is −176.7 meV per GPa.", "In this method a strain lowers the structure's energy, so it is mechanically unstable, and these results are for it with its symmetry kept.", "The remaining notes are on the crystal's structure and ground state.", "In our tests on crystals of molecules, so narrow a gap in r²SCAN+rVV10 was typically 25 to 40% narrower than HSE06's."]}, "run_times": {"this_property": ["r²SCAN+rVV10 relaxation in a fixed cell, 5 runs (20 atoms, 90 k-points): from 9 s (1 step) to 28 s (8 steps) on 16 vCPUs (Intel Xeon), summing to 80 s.", "r²SCAN+rVV10 single point with band energies, 3 runs (20 atoms): from 11 s to 21 s (both of those: 24 k-points, bands at 20 k-points) on 16 vCPUs (Intel Xeon), summing to 49 s.", "Together these used 34 vCPU-minutes."]}}